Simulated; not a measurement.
{"property": "XPS core-level shifts at a defect", "host": "α-quartz SiO₂", "formula": "SiO2", "space_group": "P3_221", "defect": "F on a site of O next to an interstitial F", "symbol": "F_O–F_i(0)", "charge": 0, "series": ["Core-level shifts of F in α-quartz SiO₂", "Core-level shifts of the host's atoms around a guest on a site of O next to an interstitial F in α-quartz SiO₂"], "method": "Every value is calculated by DFT, and not measured, in the plane-wave PAW program VASP 6.6.1. The cell has 144 sites, on a lattice from r²SCAN in our DFT code, with one mean-value k-point, a cutoff of 410 eV and the PAW files F, O and Si_GW. The start is the lowest state of this charge in an earlier search of many sites, shapes and spins, in r²SCAN and HSE06. Its relaxation is in the meta-GGA r²SCAN, as a closed shell. That state's bonds, charges and core levels are used to choose at most three atoms, within 5.5 Å of the defect. On that structure, r²SCAN, the screened hybrid HSE06 and the GGA PBEsol give each one's binding energy as the difference of two total energies (ΔSCF), without and with a whole core hole. Its electron leaves the cell, the valence electrons relax, and the atoms and the other core electrons are held. The hole has no spin, and there is no spin–orbit coupling. Such an energy holds a constant of the PAW file, so only its shift is given, from a reference in the same supercell. Our own code aligns each cell with the perfect one by its far atoms' core levels, and takes out the potential of a charged defect's images, as Kumagai and Oba's point charges (Phys. Rev. B 89, 195205) in the crystal's calculated static permittivity. Bader charges are from critic2, with the smooth valence density summed in the whole density's basins, so they can differ from all-electron ones. The warm-ups start from neutral atoms' density, which in a charged cell draws a harmless warning from VASP's mixer (BRMIX).", "definitions": "A positive shift is to a higher binding energy. It's that between two peaks of one sample, with one Fermi level, in the limit of few defects. A defect that moves the Fermi level also moves all the peaks together, which isn't counted. A charged defect's own potential is counted, with no screening by free carriers or by a nearby defect of the other sign. The initial-state part is from the Kohn–Sham core level in the ground state, and the screening part is the rest, which is negative where the electrons screen the hole better than at the reference. The final state is the one that an SCF with a closed shell reached, and there are no satellites, widths or intensities. Few atoms lie beside a dilute defect, so a shift doesn't show that its peak could be seen. A small v is a vacancy.", "lab_check": "This method missed its lab check, whose mark was a mean miss of 25%. On 36 shifts of a host's atom with one or two known bonds changed, r²SCAN's mean miss was 0.63 eV, or 56% of the measured shifts' mean size (59% in HSE06 and 52% in PBEsol). Of the 34 that were measured at 0.3 eV or more, it gave 33 the right sign and 1 almost no shift, but it gave the smaller shift of Si–H in silicon the wrong sign. All are lines of O, C, Si, Ge or As, so no metal's line was checked, and none was measured at a lone defect in a bulk crystal. They are of the same bond at a surface, at an interface or in a film, where its strain, screening and charge differ. Our shift was too large in 13 of the 14 where our defect was charged (mostly O–H), and too small in 15 of the 22 where it was neutral. On 6 shifts between two forms of a guest, mostly in heavily doped or implanted samples, r²SCAN's mean miss was 2.55 eV (89%), with every sign right. Most of that miss is from two shifts in SiO₂ between forms of opposite charge, which it made about 2.5 times too large.", "known_error": "In our tests in r²SCAN, a cell about twice as large moved 35 shifts at 16 charged defects by a mean 0.02 eV (1.5% of their mean size) and at most 0.08, and 12 shifts at 6 neutral ones by a mean 0.04 eV (6%) and at most 0.15, at a deep defect in silicon. A cutoff of 600 eV with harder PAW files for the light elements moved 20 shifts by a mean 0.01 eV (0.7%). Like atoms' core levels in the perfect cells differ by up to 0.04 eV, and mostly by under 0.01, so a shift of under 0.1 eV means little. Searching 61 defects again, with three times the random moves, found a lower state at 7 of their 183 stable charges (4%).", "notes": ["In our tests on a few gas molecules, the frozen core of this PAW file for Si made Si 2p shifts about 10% larger than all-electron ΔSCF's in PySCF with bonds to F or Cl, and about 20% with bonds to O."], "lines": [{"line": "F 1s", "atom": "F1", "which": "the defect's own F", "neighbours_in_r²SCAN": "1 Si at 1.59 Å", "Bader_charge_in_r²SCAN_e": -0.85, "against": "the line of F_O(+1) in the same crystal", "shift_eV": {"r²SCAN": -3.75, "HSE06": -3.76, "PBEsol": -3.63}, "agreement_between_methods": "The three methods agree on the sign. They span 0.13 eV, or 4% of their mean size.", "parts_in_r²SCAN_eV": {"initial_state": -3.9, "screening": 0.15}, "alignment_and_images_included_in_r²SCAN_eV": -0.71, "reference_sites_in_r²SCAN": [{"neighbours": "2 Si at 1.74 to 1.77 Å", "Bader_charge_e": -0.88}]}, {"line": "F 1s", "atom": "F2", "which": "the defect's own F", "neighbours_in_r²SCAN": "1 Si at 1.59 Å", "Bader_charge_in_r²SCAN_e": -0.87, "against": "the line of F_O(+1) in the same crystal", "shift_eV": {"r²SCAN": -4.09, "HSE06": -4.13, "PBEsol": -3.99}, "agreement_between_methods": "The three methods agree on the sign. They span 0.14 eV, or 3% of their mean size.", "parts_in_r²SCAN_eV": {"initial_state": -4.24, "screening": 0.15}, "alignment_and_images_included_in_r²SCAN_eV": -0.71, "reference_sites_in_r²SCAN": [{"neighbours": "2 Si at 1.74 to 1.77 Å", "Bader_charge_e": -0.88}]}, {"line": "Si 2p", "atom": "Si4", "which": "the Si whose bonds the defect changes most, or one of several such, which is on or near a site of its own, 1.6 Å from the nearest part of the defect", "neighbours_in_r²SCAN": "1 F at 1.59 Å and 3 O at 1.60 Å", "Bader_charge_in_r²SCAN_e": 3.24, "against": "the line of Si in the perfect crystal", "shift_eV": {"r²SCAN": 0.39, "HSE06": 0.4, "PBEsol": 0.36}, "agreement_between_methods": "The three methods agree on the sign. They span 0.04 eV, or 10% of their mean size.", "parts_in_r²SCAN_eV": {"initial_state": 0.27, "screening": 0.12}, "alignment_and_images_included_in_r²SCAN_eV": 0.02, "reference_sites_in_r²SCAN": [{"neighbours": "4 O at 1.61 to 1.62 Å", "Bader_charge_e": 3.23}]}], "structure_in_r²SCAN": {"shape": "One F lies 0.41 Å from a 2-fold site of O, with 1 Si at 1.59 Å. One F lies between the sites, with 1 Si at 1.59 Å. Those two atoms are 4.26 Å apart.", "largest_force_eV_per_Å": 0.03, "triplet_above_the_closed_shell_at_this_structure_and_k_point_eV": 6.93, "nearest_and_most_shifted_atoms": {"columns": "atom, x, y and z (Å from the defect's middle), Bader charge (e), and initial-state shift (eV; F 1s, O 1s and Si 2p) from its own site in the perfect crystal, or for one of the defect's own atoms from its reference", "rows": ["F1 1.739 0.768 0.962 -0.85 -3.90", "F2 -1.738 -0.768 -0.961 -0.87 -4.24", "Si3 -0.524 -0.053 -0.225 +3.24 +0.15", "Si4 2.649 -0.048 1.985 +3.24 +0.27", "O5 0.710 -0.905 -0.747 -1.61 +0.00", "O6 -3.066 -2.836 -0.598 -1.61 -0.22", "O7 -3.124 -1.424 -2.944 -1.61 -0.15", "O8 2.808 0.916 3.255 -1.61 +0.09", "O9 -0.867 -0.178 1.347 -1.60 +0.15", "O10 -0.537 1.471 -0.739 -1.61 +0.06", "O11 4.043 -0.361 1.255 -1.61 +0.18", "O12 -2.504 1.176 -2.513 -1.61 -0.14", "O13 1.947 -1.417 2.438 -1.61 +0.19", "Si14 -3.951 -2.065 -1.703 +3.24 +0.00", "O15 -3.338 0.524 0.824 -1.61 -0.01", "Si16 -2.479 -0.071 -3.547 +3.23 -0.04", "O17 2.368 -2.781 -0.627 -1.61 -0.23", "Si18 2.644 -4.156 0.142 +3.23 -0.17"]}, "references": {"F_O(+1)": "One F lies on a 2-fold site of O, with 2 Si at 1.74 to 1.77 Å."}, "primitive_cell_Å": ["4.9192 0.0000 0.0000", "-2.4596 4.2602 0.0000", "0.0000 0.0000 5.4160"], "supercell_matrix": [[-2, 1, 0], [-2, -3, 0], [2, 1, 2]], "nearest_image_Å": 13}, "run_times": ["r²SCAN relaxation in VASP, with core levels and a triplet's single point, 2 runs (144 to 145 atoms): 1,418 to 3,273 s each on 16 vCPUs (AMD EPYC).", "r²SCAN relaxation of the perfect cell in VASP, with core levels and Bader charges (144 atoms): 271 s on 16 vCPUs (Intel Xeon).", "r²SCAN single point in VASP, and its Bader charges in critic2, 3 runs (144 to 145 atoms): 177 to 199 s each on 16 vCPUs (AMD EPYC).", "r²SCAN single points without a core hole and with each, in VASP, from a semilocal warm-up, 4 runs (144 to 145 atoms): 193 to 1,108 s each on 16 vCPUs (AMD EPYC, Intel Xeon).", "HSE06 single point without a core hole, in VASP, from a semilocal warm-up, 3 runs (144 to 145 atoms): 603 to 745 s each on 16 vCPUs (AMD EPYC).", "HSE06 single point with a core hole, in VASP, from a semilocal warm-up, 6 runs (144 to 145 atoms): 649 to 1,044 s each on 16 vCPUs (AMD EPYC).", "PBEsol single points without a core hole and with each, in VASP, from a semilocal warm-up, 4 runs (144 to 145 atoms): 118 to 335 s each on 16 vCPUs (AMD EPYC).", "PBEsol single point without a core hole, in VASP, from a semilocal warm-up (144 atoms): 74 s on 16 vCPUs (Intel Xeon)."]}